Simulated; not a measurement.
{"fragment": "SiH2OC(CH3)(CHC(CH3)(O))", "formula": "SiC5H9O2", "face": "Rh(211)", "about": "Part of a network of reactions for the thermal atomic layer deposition of Rh on itself. The slab was cut from the crystal at rev-vdW-DF2's lattice (a = 3.811 Å), and is 8.4 Å thick, with its lowest 50% of atoms held. It has (111) terraces three atoms wide, between (100) steps. In rev-vdW-DF2's tests of this slab with Cl, CO and an adatom, a finer k-mesh than the energies' moved an energy of adsorption by up to 0.02 eV (1.3%), a wider cell (where the site was the same) by 0.006 eV (0.4%), and more held layers by 0.03 eV (1.7%), where the percentages are of those energies' mean size. The clean slab has no moment in rev-vdW-DF2, but r²SCAN+rVV10 has a magnetic state that is 2 meV an atom lower, which isn't used.", "method": "Plane-wave PAW DFT. rev-vdW-DF2 made the structures and vibrations, from starts that learned potentials proposed, and r²SCAN+rVV10, optB88-vdW and RPBE are single points on those structures. optB88-vdW is close kin to rev-vdW-DF2, so their agreement shows little, and RPBE has no dispersion, so it binds large fragments too weakly. A star marks what is adsorbed. Each fragment is alone in its cell on a clean face, where a film that grows is crowded and rough. Energies are electronic, with no zero-point energy unless they say so. The slab is Rh72, with its lowest 36 atoms held, in a cell of 1.07 nm² by 25 Å, with a dipole correction. Its k-mesh is 2×2 shifted for structures and 3×3 for energies, which are extrapolated from a Gaussian smearing of 0.2 eV. Each energy had a search for lower electronic states. rev-vdW-DF2's also tested for a magnet, and the other methods have spin only where it found one. Free molecules and solids were relaxed in rev-vdW-DF2 too, in cells and meshes of their own, and each method has one cutoff for them and the slab. Atoms count as bonded within 1.22 times the sum of their covalent radii plus 0.1 Å, and hollows of different stacking aren't told apart. Wavenumbers are with the slab held still, so by the reduced mass the stretch of a bond to one of its atoms is too low, by up to about half where that atom is much the lighter.", "search": "The learned potential PET-MAD relaxed 112 starts, which were made by docking it at random sites. It then tried 96 changes to the lowest. Another learned potential relaxed 144 more starts. DFT relaxed 6 of the proposed structures.", "known_errors": ["Against 9 binding energies of H, O and small molecules on Ru, Rh and Ir, derived from measurements, the mean absolute error was 0.33 eV (29% of the mean size) in rev-vdW-DF2, 0.49 (43%) in r²SCAN+rVV10, 0.33 (29%) in optB88-vdW and 0.29 (25%) in RPBE. In rev-vdW-DF2, all of them were too strong. RPBE's error is mostly that of NH₃ and two alkanes, which it binds too weakly or not at all. In rev-vdW-DF2, 7 differences between them of over 0.2 eV (0.61 on average) were 25% off, and 100% had the right sign. So rev-vdW-DF2 missed our pass mark (0.2 eV and 25%, with differences under 50% off and 85% right in sign). Trends between faces are barely tested. No measured case had a halogen, a precursor or a large ligand, or was on Mo or a compound.", "A random 75 early fragments were searched again, about three times as hard and from another seed. In rev-vdW-DF2 that found a state over 0.1 eV lower (3% of a mean formation energy) in 6 of them, by at most 0.8 eV. The larger ones among them had had about 50 to 65 starts on PET-MAD, where later ones have 112."], "first_starts_that_became_something_else_on_PET-MAD": {"SiHOC(CH3)(CHC(CH3)(O))* + H*": 49, "SiOC(CH3)(CHC(CH3)(O))* + 2 H*": 29, "cyclo[C(CH3)CHC(CH3)OSiHO]* + H*": 4, "cyclo[C(CH3)(CHC(CH3)(O))OSiH]* + H*": 3, "others": 6}, "formation_energy_eV": {"reaction": "5 CH4(g) + 2 H2O(g) + SiH4(g) → SiH2OC(CH3)(CHC(CH3)(O))* + 9.5 H2(g)", "rev-vdW-DF2": 1.4, "r²SCAN+rVV10": 1.45, "optB88-vdW": 1.46, "RPBE": 4.47, "range": "3.07 eV, 140% of their mean size (0.06 eV without RPBE)", "signs": "agree"}, "in_rev-vdW-DF2": {"bonded": "C to 1 Rh (×3); O to 1 Rh; Si to 4 Rh; H to 1 Rh (×2)", "bonds_to_the_slab_Å": {"C5–Rh(s)": [2.44], "O6–Rh(s)": [2.0], "C7–Rh(s)": [2.18], "C9–Rh(s)": [2.15], "Si15–Rh(s)": [2.31, 2.37, 2.51, 2.77], "H16–Rh(s)": [1.78], "H17–Rh(s)": [1.66]}, "own_bonds_Å": {"C1–C5": 1.51, "C5–O6": 1.31, "C5–C7": 1.43, "C7–C9": 1.5, "C9–C10": 1.52, "C9–O14": 1.45, "O14–Si15": 1.68, "Si15–H16": 1.71, "Si15–H17": 1.84}, "bader_charge_e": 0.07, "bader_charges_e": {"C1": 0.02, "C5": 0.65, "O6": -1.02, "C7": -0.1, "C9": 0.36, "C10": 0.01, "O14": -1.27, "Si15": 1.95}, "work_function_eV": {"clean": 5.15, "with_it": 4.78}, "d_band_centre_of_the_bonded_atoms_when_clean_eV": -1.73, "largest_move_of_a_slab_atom_Å": 0.23, "wavenumbers_cm-1": "63 85 101 111 150 168 209 218 241 287 292 301 314 351 371 409 459 471 480 579 583 613 708 799 810 862 928 953 989 997 999 1037 1135 1182 1206 1314 1334 1346 1364 1386 1397 1413 1433 1677 2835 2892 2934 2935 2998 3005 3039", "structure_Å": "C1 0.00 0.00 3.01; H2 0.31 0.95 2.56; H3 -0.35 0.21 4.03; H4 0.86 -0.68 3.07; C5 -1.14 -0.59 2.23; O6 -2.17 0.20 2.02; C7 -1.18 -1.99 1.95; H8 -0.39 -2.57 2.44; C9 -2.36 -2.82 1.53; C10 -2.10 -4.28 1.85; H11 -2.89 -4.94 1.43; H12 -2.11 -4.40 2.95; H13 -1.13 -4.64 1.47; O14 -3.67 -2.50 2.07; Si15 -4.70 -2.44 0.75; H16 -6.06 -3.31 1.33; H17 -5.31 -0.72 0.99; Rh(s) -0.21 -1.36 0.10; Rh(s) -2.24 0.45 0.04; Rh(s) -2.55 -2.26 -0.54; Rh(s) -5.01 -3.04 -1.47; Rh(s) -4.74 -0.45 -0.54; Rh(s) -6.34 -4.59 0.12"}, "doubts": ["Some of these results are doubtful; see the notes after them."], "notes_on_the_results": {"doubts": ["In DFT 5 of its 6 starts didn't stay whole, and the lowest of those became SiOC(CH3)(CHC(CH3)(O))* + 2 H*, so this minimum may be a high and short-lived one, whose energy is no guide to how strongly the face binds it."]}, "run_times": ["a search for a fragment's poses with the learned potential PET-MAD (89 atoms): 806 s on 16 vCPUs (AMD EPYC).", "relaxations with a learned potential, and not DFT (89 atoms): 32 s on one shared H100.", "rev-vdW-DF2 relaxation of a slab, 7 runs (72 to 89 atoms): 34 to 342 s each on 16 vCPUs (AMD EPYC, Intel Xeon).", "rev-vdW-DF2 single point on a slab, with a search for lower electronic states, 3 runs (72 to 89 atoms): 25 to 363 s each on 16 vCPUs (AMD EPYC).", "r²SCAN+rVV10 single point on a slab, with a search for lower electronic states, 2 runs (72 to 89 atoms): 122 to 314 s each on 16 vCPUs (AMD EPYC, Intel Xeon).", "optB88-vdW single point on a slab, with a search for lower electronic states, 2 runs (72 to 89 atoms): 38 to 51 s each on 16 vCPUs (AMD EPYC).", "RPBE single point on a slab, with a search for lower electronic states, 2 runs (72 to 89 atoms): 29 to 57 s each on 16 vCPUs (AMD EPYC).", "rev-vdW-DF2 force constants of an adsorbate by finite differences in the DFT code, 3 runs (89 atoms): 440 to 2,248 s each on 16 vCPUs (AMD EPYC, Intel Xeon)."]}